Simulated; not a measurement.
{"formula": "LaRhAs", "space_group": "P6_3/mmc", "property": "orbital make-up of the electronic states", "method": {"name": "r²SCAN, with Löwdin's projections of the states", "program": "our DFT code", "known_error": "In our tests on 61 crystals, our DFT code and VASP agreed within 0.05 eV on a centre and 1 point on a share nine times in ten, but another choice of orbitals often changes a share by 10 to 60% of itself, and typically moves a centre by 0.1 eV, or by 0.3 for an early metal's d and 0.7 for a metal's p."}, "notes": ["Our DFT code projects the states on free atoms' orbitals, made orthogonal by Löwdin's method, and our own script averages over energy, so counts and shares are approximate.", "A shell's centre is the mean energy of the middle 80% of its filled states, over all its element's atoms, and its marks are the means around their 10% and 90% points. Its count includes its share of the bonds, so a formally empty shell has one too.", "Energies are from the Fermi level, and states are counted down to −12 eV, or −17 for La 5d, As 4s and As 4p. A shell may have gaps between its marks, so its centre is a mean and needn't be a level. Weight in a distant band can pull a mark far out, and the centre too.", "Densities of states are of both spins, and are converged to about 5%, except beside narrow peaks and in dips. Those at the Fermi level are averaged over about 0.1 eV, so beside a steep edge they take in its tail.", "The rest of the states lies in shells that aren't named, such as most elements' outer s, or in no orbital, as between the atoms. Most metals' empty p shells aren't projected on, so their neighbours' counts and shares take in part of that weight.", "The d shell of La is wide enough to take in part of the neighbours' states, so its weight in the filled states and at the Fermi level can be too high.", "The f shell of La is empty in the free atom, so its count is mixed in from other states, and its weight in the filled states and at the Fermi level depends much on the projection."], "structure": {"cell": {"a": 4.266, "c": 8.389}, "sites": [["La", "2a", 0, 0, 0], ["Rh", "2c", "1/3", "2/3", 0.25], ["As", "2d", "1/3", "2/3", 0.75]], "relaxed_in": "r²SCAN", "starting_structure": "a calculated one from the Alexandria database"}, "values": {"filled_shells": {"La 5d": {"electrons_per_atom": 2.0, "centre_eV": -2.44, "lower_mark_eV": null, "upper_mark_eV": -0.4}, "La 4f": {"electrons_per_atom": 0.2, "centre_eV": -1.53, "lower_mark_eV": -4.3, "upper_mark_eV": -0.1}, "Rh 4d": {"electrons_per_atom": 8.4, "centre_eV": -2.16, "lower_mark_eV": -4.2, "upper_mark_eV": -0.6}, "As 4s": {"electrons_per_atom": 1.5, "centre_eV": -11.09, "lower_mark_eV": -11.4, "upper_mark_eV": -8.8}, "As 4p": {"electrons_per_atom": 3.7, "centre_eV": -3.24, "lower_mark_eV": -4.8, "upper_mark_eV": -0.4}}, "states_at_the_fermi_level_per_eV_per_atom": 0.97, "mean_states_per_eV_per_atom_in_ranges_from_the_fermi_level": {"−1.5 to 0 eV": 0.88, "−0.3 to 0 eV": 1.25, "0 to 0.3 eV": 0.49, "0 to 1.5 eV": 0.49}, "shares_at_the_fermi_level_percent": {"Rh 4d": 47, "As 4p": 29, "La 5d": 16, "La 4f": 4, "As 4s": 1, "the rest": 4}, "states_at_the_fermi_level_per_eV_per_atom_of_its_element": {"La 5d": 0.46, "La 4f": 0.12, "Rh 4d": 1.36, "As 4s": 0.02, "As 4p": 0.83}}, "ground_state": {"method": "r²SCAN", "program": "our DFT code", "energy_above_hull_meV_per_atom": 23, "magnetic_order": "none"}, "notes_on_the_results": {"notes": ["Part of La 5d lies far down, among the s bands, which pull its lower mark down to −7.7 eV, so that isn't given as a value.", "Within 1.5 eV of the Fermi level the density of states, per eV and atom and averaged over about 0.1 eV, is highest (1.33) at −0.10 eV. It stays above half of that from −0.62 to +0.08 eV. Within 1.5 eV of the Fermi level it is lowest (0.30) at +0.30 eV.", "The remaining notes are on the crystal's structure and ground state.", "The crystal lies 23 meV per atom above another structure of this formula, a measured one (COD 1532308) in space group I4_1md."]}, "run_times": {"this_property": ["Our DFT code, r²SCAN single point with density of states (6 atoms, 500 k-points, 2,592-point k-mesh for the density of states): 43 s on 4 vCPUs (Intel Xeon)."]}}